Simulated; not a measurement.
{"formula": "HfNbMn2", "space_group": "P4/mmm", "property": "magnetic ordering temperature, exchange couplings and magnons", "method": {"name": "r²SCAN linear response, with a classical Monte Carlo", "program": "The DFT code and UppASD 6.0.2"}, "notes": ["These values belong to the calculated collinear order, which may well not be the real one, and another order would have others.", "The spins are turned slightly, with all the electrons free to relax, and the energy is mapped on E = −Σ J e·e over pairs of unit vectors, so a positive J favours parallel spins.", "The Curie–Weiss temperature is much rougher than an ordering temperature, and can have the wrong sign where couplings compete.", "A coupling's neighbours are the number of such pairs that an atom of its first site has, on average.", "The values leave out spin–orbit coupling.", "The remaining notes are on the crystal's structure and ground state.", "r²SCAN can give a metal moments that are too large, or that the real one lacks, and can choose the wrong order.", "r²SCAN's large moments on Mn made several metals' volumes over 5% too large in our tests."], "caution": "Some of these results are doubtful; see the notes after them.", "structure": {"cell": {"a": 4.161, "c": 3.932}, "sites": [["Hf", "1a", 0, 0, 0], ["Nb", "1c", 0.5, 0.5, 0], ["Mn", "2e", 0, 0.5, 0.5]], "relaxed_in": "r²SCAN", "starting_structure": "a calculated one from the Alexandria database"}, "values": {"neel_temperature_K": 1360, "mean_field_temperature_K": 1520, "curie_weiss_temperature_K": 87, "model_keeps_the_order": true, "magnon_bandwidth_meV": 289, "fastest_magnon_speed_km_per_s": 79, "mean_spins_with_what_they_induce_μB": {"Mn": 3.08}, "chief_couplings": [{"pair": "Mn–Mn", "distance_Å": 2.94, "neighbours": 4, "spins": "parallel", "J_meV": 21.7}, {"pair": "Mn–Mn", "distance_Å": 3.93, "neighbours": 2, "spins": "opposed", "J_meV": -7.2}, {"pair": "Mn–Mn", "distance_Å": 4.16, "neighbours": 2, "spins": "parallel", "J_meV": 14.5}, {"pair": "Mn–Mn", "distance_Å": 4.16, "neighbours": 2, "spins": "parallel", "J_meV": 9.5}, {"pair": "Mn–Mn", "distance_Å": 4.91, "neighbours": 8, "spins": "opposed", "J_meV": -13.5}, {"pair": "Mn–Mn", "distance_Å": 5.72, "neighbours": 4, "spins": "opposed", "J_meV": -12.3}, {"pair": "Mn–Mn", "distance_Å": 5.72, "neighbours": 4, "spins": "opposed", "J_meV": -8.5}, {"pair": "Mn–Mn", "distance_Å": 5.88, "neighbours": 4, "spins": "parallel", "J_meV": 11.1}]}, "ground_state": {"method": "r²SCAN", "program": "dft", "energy_above_hull_meV_per_atom": 129, "magnetic_order": "antiferromagnetic"}, "notes_on_the_results": {"notes": ["In this calculation it is a metal.", "All of one atom's couplings add up to: Mn +393 meV. In such a sum each counts as positive where it favours this order. The model fades them out between 12 and 24 Å, and each sum is of the faded ones, though the chief couplings are given whole. In the model, parallel spins lie 185 meV per spin above this order, with the structure held.", "In the model this order is stable against every small turn, so no spiral, canting or other order lies lower.", "The magnons are from linear spin-wave theory without anisotropy. The higher magnons would be broadened by the electrons' spin flips.", "The response is on a k-mesh of 864 points, with a smearing of 0.1 eV.", "A metal's distant couplings converge slowly. In our test on 142 metals of up to 16 atoms, by the force theorem, a k-mesh 1.5 times as fine, with the couplings faded out by 36 Å, changed the mean-field temperature by a median 1%. It changed those stiffnesses and magnon speeds that we would give as values by a median 3%, and one in ten by over 14%, and it reversed the order's stability against small turns in 9 of the metals.", "The remaining notes are on the crystal's structure and ground state.", "The crystal's relaxation moved far from the starting structure."]}, "run_times": {"this_property": ["r²SCAN single point (8 atoms, 100 k-points, spin-polarised, light settings): 9 s on 4 vCPUs (Intel Xeon).", "r²SCAN single point with exchange couplings (8 atoms, 864 k-points, spin-polarised): 8.1 min on 8 vCPUs (Intel Xeon).", "UppASD, classical Heisenberg Monte Carlo temperature scan with the model's ground state and spin waves (4 spins and 3,392 couplings per cell, supercells of some thousands of spins): 6.1 min on 4 vCPUs (AMD EPYC).", "Together these used 90 vCPU-minutes."]}}